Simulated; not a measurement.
{"formula": "CaTiS3", "space_group": "P1", "property": "refractive index and optical absorption", "method": {"name": "r²SCAN by independent particles, moved to HSE06's gap, without excitons, local fields, phonons or spin–orbit coupling", "program": "dft", "known_error": "In our tests on 54 crystals with direct gaps over 1.2 eV, it missed the refractive index measured below the gap by 3% on average, while Abbe numbers were about a quarter too high, and absorption near the edge was often only half the measured."}, "notes": ["The onsets share the error of HSE06's gap. In our tests on 150 semiconductors to which it gave 1 to 4 eV, HSE06 missed the measured gap by 0.3 eV on average, and was up to about 1 eV too narrow in ionic ones.", "Coordinates of k are in the reciprocal axes of the conventional cell.", "The remaining notes are on the crystal's structure and ground state.", "The gap in r²SCAN is typically 20 to 30% too narrow, by our tests."], "values": {"refractive_index_at_long_wavelengths": 2.66, "electronic_permittivity": 7.07, "refractive_index_at_589_nm": 3.48, "refractive_index_at_589_nm_by_polarisation": {"nearly perpendicular to the ac plane": 2.8, "at 11° from c": 3.0, "at 6° from a": 4.43}, "birefringence_at_long_wavelengths": 0.414, "birefringence_at_589_nm": 1.631, "abbe_number": null, "onset_of_direct_absorption_at_1_per_μm_eV": 1.85, "onset_above_band_gap_eV": 0.11, "onset_of_direct_absorption_at_10_per_μm_eV": 2.1, "direct_absorption_at_589_nm_per_μm": 10, "efficiency_of_an_ideal_solar_cell_0.5_μm_thick_by_direct_absorption_percent": 24.4}, "structure": {"cell": {"a": 5.977, "b": 6.755, "c": 6.973, "alpha": 113.18, "beta": 102.94, "gamma": 103.67}, "sites": [["Ca", "1a", 0, 0, 0], ["Ca", "1a", 0.3971, 0.444, 0.6798], ["Ti", "1a", 0.1434, 0.8133, 0.5103], ["Ti", "1a", 0.6126, 0.7876, 0.4063], ["S", "1a", 0.218, 0.4807, 0.2909], ["S", "1a", 0.3698, 0.0132, 0.3547], ["S", "1a", 0.4632, 0.9309, 0.8197], ["S", "1a", 0.7425, 0.673, 0.1205], ["S", "1a", 0.8171, 0.5994, 0.583], ["S", "1a", 0.9767, 0.1229, 0.6493]], "relaxed_in": "r²SCAN", "starting_structure": "a calculated one from the Alexandria database"}, "ground_state": {"method": "r²SCAN", "program": "dft", "energy_above_hull_meV_per_atom": 109, "magnetic_order": "none"}, "notes_on_the_results": {"notes": ["Every transition is moved up by 0.63 eV, which makes the least direct gap 1.82 eV, as in HSE06. The band gap in HSE06 is 1.74 eV, and without phonons nothing is absorbed between the two.", "The transition across r²SCAN's least direct gap, at the zone-boundary point k = (0, 0, 0.5), is weak: its Kane energy 2|p|²/m is 0.02 eV, as a mean over polarisations. The first transition at that point whose mean Kane energy is 1 eV or more lies 2.39 eV higher.", "Some polarisation reaches 1 per μm at 1.83 eV, and at 2.03 eV all of them do, a spread of 0.21 eV. The first polarisation lies at 9° from a and the last nearly perpendicular to the ab plane, 90° apart.", "Up to 9 eV, the mean ε₂, smoothed by 0.1 eV, has peaks of 5.0 at 2.2 eV, 7.2 at 3.1 eV, 7.3 at 4.6 eV and 5.3 at 6.7 eV.", "Light of 589 nm lies above the direct gap, so the index there is the real part of a complex one, which we haven't tested and which can change fast with the wavelength. The mean index doesn't rise from 656 nm to 486, where it is 3.28 and 3.03, so it has no Abbe number.", "Sunlight (AM1.5G) offers 21.4 mA/cm² above the band gap of 1.74 eV, of which a film 500 nm thick on a mirror, with no reflection at its front, absorbs 18.4 by direct transitions. With only the radiative loss of a perfect absorber with that gap, a film's efficiency would be 24.4%."]}, "run_times": {"this_property": ["HSE06 single point with band energies (10 atoms, 80 k-points, bands at 6 k-points): 51 s on 16 vCPUs (Intel Xeon).", "r²SCAN single point with independent-particle optics (10 atoms, 80 k-points, 104 bands, k·p interpolation between the k-points): 1.8 min on 4 vCPUs (Intel Xeon).", "r²SCAN single point with independent-particle optics (10 atoms, 80 k-points, 1 k-point for the optics, 36 empty bands): 65 s on 4 vCPUs (Intel Xeon).", "Together these used 25 vCPU-minutes."]}}